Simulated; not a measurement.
{"formula": "Zr3Ni2Si4", "space_group": "C2/m", "property": "Bader charges", "method": {"name": "r²SCAN, with Bader's analysis of the density", "program": "our DFT code", "known_error": "In our tests on over 100 crystals, our DFT code's and VASP's mean charges of an element differed by 0.01 e in the median, and by about 0.3 e at most, in perchlorates, where our DFT code's match a calculation with all the electrons."}, "notes": ["Sites are numbered by element in the order of the structure's list, and are given only where an element's atoms differ by 0.05 e or more.", "A Bader charge is not an oxidation state: in a salt it's usually smaller, and in an alloy it also counts how the atoms share the space.", "Our own script averages the atoms' charges, and gives any maximum of the density on a bond between two like atoms of a non-metal or metalloid to those atoms.", "Electrons between the atoms, as in an electride, count as an atom's unless the density has a maximum there."], "structure": {"cell": {"a": 9.692, "b": 3.919, "c": 7.666, "beta": 108.53}, "sites": [["Zr", "2a", 0, 0, 0], ["Zr", "4i", 0.3715, 0, 0.306], ["Ni", "4i", 0.3306, 0, 0.6672], ["Si", "4i", 0.0967, 0, 0.4178], ["Si", "4i", 0.2803, 0, 0.9305]], "relaxed_in": "r²SCAN", "starting_structure": "a calculated one from the Alexandria database"}, "values": {"mean_charges_e": {"Zr": 1.53, "Ni": -0.87, "Si": -0.71}, "charges_of_unlike_sites_e": {"Si1": -0.55, "Si2": -0.88}, "mean_basin_volumes_Å3": {"Zr": 13.9, "Ni": 14.3, "Si": 16.9}}, "ground_state": {"method": "r²SCAN", "program": "our DFT code", "energy_above_hull_meV_per_atom": 27, "magnetic_order": "none"}, "run_times": {"this_property": ["Our DFT code, r²SCAN single point with Bader charges (9 atoms, 750 k-points): 14 s on 16 vCPUs (AMD EPYC)."]}}